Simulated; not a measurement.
{"reaction": "YCl3(CO) → YCl3 + CO", "what": "Loss of CO from carbonyltrichloroyttrium as a neutral molecule, in the gas", "ligands": {"CO": "carbonyl"}, "about": "Each species is calculated as one uncharged molecule in vacuum, in its lowest form found, whatever its form in a real solid, liquid or vapour. Molecules are chosen to fill series, and some have never been made.", "series": ["Loss of CO from MCl3(CO) as a neutral molecule, in the gas", "Loss of L from YCl3L as a neutral molecule, in the gas"], "method": {"program": "The DFT code, in Gaussian basis sets, with all electrons and scalar relativity (X2C).", "structures": "Shapes, conformers and spins were searched with the learned potential OrbMol-v2. The lowest few of each spin were then relaxed in PBE0-D3(BJ), which also gave the harmonic vibrations. That used x2c-TZVPPall on C and H, and the energies' basis on other atoms.", "energies": "Single points on those structures, each with a search for lower electronic states, in x2c-TZVPPall (quadruple zeta from K on) with added diffuse functions, and with no counterpoise correction. Open shells are unrestricted, and so is a singlet where that lowers it. Each species has the spin that is lowest in ωB97M-V, which is the main method. ωB97M(2) is a double hybrid.", "CCSD(T)": "On restricted Hartree–Fock orbitals, in x2c-TZVPPall, plus MP2's change on going to x2c-QZVPPall with added diffuse functions. Hf to Hg instead have cc-pwCVTZ-PP and cc-pwCVQZ-PP, with core potentials. The valence is correlated, with any shells just under it, and the rest is frozen. It isn't extrapolated to a complete basis.", "thermal_terms": "An ideal gas at 1 bar, of rigid rotors with PBE0-D3(BJ)'s unscaled harmonic vibrations. The entropy of modes under about 100 cm⁻¹ is damped by Grimme's formula. Only one conformer counts, so entropies and free energies of floppy molecules are rough. All the methods share these terms, and the spin–orbit shift.", "charges_and_bond_orders": "Intrinsic charges and spin populations come from the DFT code's own form of intrinsic atomic orbitals, and bond orders are Wiberg–Mayer indices in similar orbitals.", "spin_orbit_coupling": "Its shift is that of self-consistent two-component PBE0, in a triple-zeta basis with spin–orbit core potentials on heavy atoms. A light degenerate radical has its first-order lowering instead, and a free F, Cl or Br atom has its hydride's shift plus that lowering (an atom's from the DFT code's built-in PBE atom)."}, "check_against_measurements": "This reaction counts as unchecked, as the check had too few cases like it. On 25 measured binding enthalpies of neutral ligands (mostly CO on transition metals, and amines and ethers on group 13), ωB97M-V is off by a mean of 13 kJ/mol (12%), and misses the marks that were set beforehand.", "check_of_the_search": "Of 139 random reactions that were searched again, with 2.5 times the effort and other random starts, 0 of 263 species and 2 of 32 saddles came out over 4 kJ/mol lower. The largest fall in a barrier was 41 kJ/mol (13%). The reaction enthalpies moved by a mean of 0.1 kJ/mol (0.04%). That leaves out 1 whose repeat hadn't ended.", "products_less_reactants": {"enthalpy_at_298_K_kJ_per_mol": {"ωB97M-V": 55.9, "PBE0-D3(BJ)": 59.2, "r²SCAN-D4": 61.0, "ωB97M(2)": 59.9, "CCSD(T)": 58.6}, "agreement": "The 5 values agree on its sign. They span 5 kJ/mol, or 9% of ωB97M-V's.", "its_parts_kJ_per_mol": {"ωB97M-V electronic energy": 60.8, "spin–orbit shift": 0.0, "PBE0-D3(BJ) zero-point energy": -4.9, "heating to 298 K": 0.0}, "PBE0-D3(BJ)_entropy_at_298_K_J_per_mol_K": 127, "ωB97M-V_Gibbs_energy_at_1_bar_kJ_per_mol": {"298 K": 18, "500 K": -9, "700 K": -36}, "D3(BJ)_dispersion's_part_of_PBE0's_value_kJ_per_mol": 6.4}, "the_broken_bond_in_PBE0-D3(BJ)": {"ligand": "CO", "distances_Å": {"Y–C": 2.606}, "bond_order": 0.38, "relaxed_force_constant_N_per_m": 48, "ligand's_intrinsic_charge_e": 0.17, "ligand's_Bader_charge_e": 0.03, "electronic_energy_to_part_the_unrelaxed_fragments_kJ_per_mol": 65, "their_relaxation_afterwards_kJ_per_mol": {"the rest": 0, "the ligand": 0}}, "ceilings_on_the_rate": {"method": "A rough ceiling, as no path was searched: the equilibrium constant, times the rate at which the two products would rejoin if every collision of hard spheres 5 Å across did so, and at most kT/h. A barrier to rejoining, a change of spin or the need to line up makes the real rate lower, perhaps by powers of ten. It's the forward rate alone, in the high-pressure limit, so a small molecule at a reactor's pressure can be far slower, and a surface far faster. The rates aren't checked against measurements, and an error of 10 kJ/mol changes one 8-fold at 300 °C. The methods share their entropies, whose error can be tenfold too, and isn't in the spread.", "200 °C": {"log10_of_the_rate_per_s": {"ωB97M-V": 10.5, "PBE0-D3(BJ)": 10.1, "r²SCAN-D4": 9.9, "ωB97M(2)": 10.0, "CCSD(T)": 10.2}, "spread_across_methods_in_powers_of_ten": 0.6, "in_ωB97M-V": {"set_by": "the products' parting", "ΔH_kJ_per_mol": 54, "log10_of_the_prefactor_of_exp(−ΔH/RT)_per_s": 16.4}}, "300 °C": {"log10_of_the_rate_per_s": {"ωB97M-V": 11.6, "PBE0-D3(BJ)": 11.2, "r²SCAN-D4": 11.1, "ωB97M(2)": 11.2, "CCSD(T)": 11.3}, "spread_across_methods_in_powers_of_ten": 0.5, "in_ωB97M-V": {"set_by": "the products' parting", "ΔH_kJ_per_mol": 53, "log10_of_the_prefactor_of_exp(−ΔH/RT)_per_s": 16.4}}, "400 °C": {"log10_of_the_rate_per_s": {"ωB97M-V": 12.3, "PBE0-D3(BJ)": 12.0, "r²SCAN-D4": 11.9, "ωB97M(2)": 12.0, "CCSD(T)": 12.1}, "spread_across_methods_in_powers_of_ten": 0.4, "in_ωB97M-V": {"set_by": "the products' parting", "ΔH_kJ_per_mol": 52, "log10_of_the_prefactor_of_exp(−ΔH/RT)_per_s": 16.3}}}, "species": [{"species": "YCl3(CO)", "name": "carbonyltrichloroyttrium", "formula": "CCl3OY", "spin": "singlet", "starts_relaxed": {"by the learned potential": 32, "by DFT, until clearly higher": 5}, "in_PBE0-D3(BJ)": {"bonds_to_the_centre": [{"ligand": "Cl", "count": 3, "distances_Å": {"Y–Cl": 2.443}, "bond_order": 0.92, "relaxed_force_constant_N_per_m": 183, "ligand's_intrinsic_charge_e": -0.44}, {"ligand": "CO", "count": 1, "distances_Å": {"Y–C": 2.606}, "bond_order": 0.38, "relaxed_force_constant_N_per_m": 48, "ligand's_intrinsic_charge_e": 0.17}], "angles_degrees": {"C–Y–Cl": [90, 91], "Cl–Y–Cl": [120]}, "centre's_charge_e": {"intrinsic": 1.15, "Bader": 2.13}, "dipole_moment_D": 1.48, "highest_filled_level_eV": -8.94, "orbital_gap_eV": 6.01, "zero_point_energy_kJ_per_mol": 26.1, "entropy_at_298_K_J_per_mol_K": 411, "strongest_harmonic_infrared_bands_[cm⁻¹,km/mol]": [[214, 11], [253, 6], [375, 250], [2309, 104]], "atoms_Å": "Y 0.000 0.000 0.000; Cl -0.159 -2.399 0.435; Cl -0.675 0.893 -2.172; Cl 0.885 1.499 1.715; C -2.417 0.352 0.911; O -3.452 0.503 1.299"}}, {"species": "YCl3", "name": "yttrium trichloride", "formula": "Cl3Y", "spin": "singlet", "starts_relaxed": {"by the learned potential": 16, "by DFT, until clearly higher": 3}, "in_PBE0-D3(BJ)": {"bonds_to_the_centre": [{"ligand": "Cl", "count": 3, "distances_Å": {"Y–Cl": 2.431}, "bond_order": 0.94, "relaxed_force_constant_N_per_m": 194, "ligand's_intrinsic_charge_e": -0.43}], "angles_degrees": {"Cl–Y–Cl": [120]}, "centre's_charge_e": {"intrinsic": 1.31, "Bader": 2.16}, "dipole_moment_D": 0.02, "highest_filled_level_eV": -9.13, "orbital_gap_eV": 6.29, "zero_point_energy_kJ_per_mol": 7.8, "entropy_at_298_K_J_per_mol_K": 340, "strongest_harmonic_infrared_bands_[cm⁻¹,km/mol]": [[384, 279]], "atoms_Å": "Y 0.000 0.000 0.000; Cl -0.500 -0.157 -2.374; Cl 1.723 1.524 0.785; Cl -1.231 -1.362 1.593"}}, {"species": "CO", "name": "carbon monoxide", "formula": "CO", "smiles": "[C-]#[O+]", "spin": "singlet"}], "run_times": ["search over shapes, conformers and spins, with the learned potential OrbMol-v2, 3 runs (2 to 6 atoms): 11 to 29 s each on 4 vCPUs (AMD EPYC, Intel Xeon).", "PBE0-D3(BJ) relaxations and vibrations, in the DFT code, 3 runs (2 to 6 atoms): 6 to 476 s each on 4 vCPUs (AMD EPYC).", "single points in four functionals, with PBE0's charges and bond orders, in the DFT code, 3 runs (2 to 6 atoms): 9 to 101 s each on 4 vCPUs (AMD EPYC).", "PBE0 single points without and with spin–orbit coupling, in the DFT code, 3 runs (2 to 6 atoms): 3 to 14 s each on 4 vCPUs (AMD EPYC).", "CCSD(T) in a triple-zeta basis, and MP2 in a quadruple-zeta one, in the DFT code (6 atoms): 39 s on 16 vCPUs (AMD EPYC).", "CCSD(T) in a triple-zeta basis, and MP2 in a quadruple-zeta one, in the DFT code (4 atoms): 13 s on 8 vCPUs (AMD EPYC).", "CCSD(T) in a triple-zeta basis, and MP2 in a quadruple-zeta one, in the DFT code (2 atoms): 3 s on 4 vCPUs (AMD EPYC).", "PBE0-D3(BJ) single points of the two unrelaxed fragments, in the DFT code (4 atoms): 11 s on 4 vCPUs (AMD EPYC)."]}